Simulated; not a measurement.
{"formula": "Mn3Pd2Au4", "space_group": "P-1", "property": "orbital make-up of the electronic states", "method": {"name": "r²SCAN, with Löwdin's projections of the states", "program": "our DFT code", "known_error": "In our tests on 61 crystals, our DFT code and VASP agreed within 0.05 eV on a centre and 1 point on a share nine times in ten, but another choice of orbitals often changes a share by 10 to 60% of itself, and typically moves a centre by 0.1 eV, or by 0.3 for an early metal's d and 0.7 for a metal's p."}, "notes": ["Our DFT code projects the states on free atoms' orbitals, made orthogonal by Löwdin's method, and our own script averages over energy, so counts and shares are approximate.", "A shell's centre is the mean energy of the middle 80% of its filled states, over all its element's atoms, and its marks are the means around their 10% and 90% points. Its count includes its share of the bonds, so a formally empty shell has one too.", "Energies are from the Fermi level, and states are counted down to −12 eV. A shell may have gaps between its marks, so its centre is a mean and needn't be a level. Weight in a distant band can pull a mark far out, and the centre too.", "Densities of states are of both spins, and are converged to about 5%, except beside narrow peaks and in dips. Those at the Fermi level are averaged over about 0.1 eV, so beside a steep edge they take in its tail.", "These states are calculated without spin–orbit coupling, which would split Au 5d.", "The remaining notes are on the crystal's structure and ground state.", "r²SCAN can give a metal moments that are too large, or that the real one lacks, and can choose the wrong order.", "r²SCAN's large moments on Mn made several metals' volumes over 5% too large in our tests."], "caution": "Some of these results are doubtful; see the notes after them.", "values": {"filled_shells": {"Mn 3d": {"electrons_per_atom": 5.4, "centre_eV": -3.45, "lower_mark_eV": -5.4, "upper_mark_eV": -1.7}, "Pd 4d": {"electrons_per_atom": 9.5, "centre_eV": -2.77, "lower_mark_eV": -5.1, "upper_mark_eV": -1.4}, "Au 5d": {"electrons_per_atom": 9.7, "centre_eV": -4.86, "lower_mark_eV": -6.4, "upper_mark_eV": -2.6}}, "states_at_the_fermi_level_per_eV_per_atom": 0.31, "mean_states_per_eV_per_atom_in_ranges_from_the_fermi_level": {"−1.5 to 0 eV": 0.49, "−0.3 to 0 eV": 0.33, "0 to 0.3 eV": 0.33, "0 to 1.5 eV": 0.44}, "shares_at_the_fermi_level_percent": {"Mn 3d": 26, "Pd 4d": 12, "Au 5d": 8, "the rest": 54}, "states_at_the_fermi_level_per_eV_per_atom_of_its_element": {"Mn 3d": 0.24, "Pd 4d": 0.17, "Au 5d": 0.058}}, "structure": {"cell": {"a": 4.871, "b": 7.586, "c": 8.434, "alpha": 71.84, "beta": 83.83, "gamma": 80.12}, "sites": [["Mn", "2i", 0.0466, 0.1938, 0.4497], ["Mn", "2i", 0.2893, 0.1266, 0.8937], ["Mn", "2i", 0.3843, 0.5252, 0.7862], ["Pd", "2i", 0.1453, 0.9748, 0.2235], ["Pd", "2i", 0.2675, 0.7533, 0.003], ["Au", "2i", 0.0595, 0.5857, 0.3256], ["Au", "2i", 0.1807, 0.356, 0.1097], ["Au", "2i", 0.3984, 0.9096, 0.667], ["Au", "2i", 0.4914, 0.3037, 0.5615]], "relaxed_in": "r²SCAN", "starting_structure": "a calculated one from the Alexandria database"}, "ground_state": {"method": "r²SCAN", "program": "our DFT code", "energy_above_hull_meV_per_atom": 45, "magnetic_order": "antiferromagnetic"}, "notes_on_the_results": {"notes": ["Within 1.5 eV of the Fermi level the density of states, per eV and atom and averaged over about 0.1 eV, is highest (1.08) at −1.45 eV. Within 1.5 eV of the Fermi level it is lowest (0.31) at +0.05 eV.", "The rest of the states lies in shells that aren't named, such as most elements' outer s, or in no orbital, as between the atoms. At the Fermi level it is so large that the named shells are a poor description. Most metals' empty p shells aren't projected on, so their neighbours' counts and shares take in part of that weight.", "The remaining notes are on the crystal's structure and ground state.", "The crystal's relaxation began in space group C2/c with 18 atoms in the primitive cell, and didn't keep that symmetry.", "Against the structure on which the magnetic orders were first compared, the lowest one's relaxation strains the crystal by up to 7.1% and shifts atoms by up to 0.29 Å."]}, "run_times": {"this_property": ["Our DFT code, r²SCAN single point with density of states (36 atoms, 120 k-points, 560-point k-mesh for the density of states, spin-polarised): 1.9 h on 16 vCPUs (Intel Xeon)."]}}